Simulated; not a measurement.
{"formula": "CaPt2In5", "space_group": "Immm", "property": "Bader charges", "method": {"name": "r²SCAN, with Bader's analysis of the density", "program": "our DFT code", "known_error": "In our tests on over 100 crystals, our DFT code's and VASP's mean charges of an element differed by 0.01 e in the median, and by about 0.3 e at most, in perchlorates, where our DFT code's match a calculation with all the electrons."}, "notes": ["A Bader charge is not an oxidation state: in a salt it's usually smaller, and in an alloy it also counts how the atoms share the space.", "Our own script averages the atoms' charges, and gives any maximum of the density on a bond between two like atoms of a non-metal or metalloid to those atoms.", "Electrons between the atoms, as in an electride, count as an atom's unless the density has a maximum there.", "The values leave out spin–orbit coupling."], "structure": {"cell": {"a": 4.239, "b": 8.212, "c": 10.526}, "sites": [["Ca", "2a", 0, 0, 0], ["Pt", "4j", 0.5, 0, 0.2474], ["In", "2d", 0.5, 0, 0.5], ["In", "8l", 0, 0.1956, 0.3482]], "relaxed_in": "r²SCAN", "starting_structure": "a calculated one from the Alexandria database"}, "values": {"mean_charges_e": {"Ca": 1.47, "Pt": -1.47, "In": 0.29}, "mean_basin_volumes_Å3": {"Ca": 16.1, "Pt": 27.9, "In": 22.2}}, "ground_state": {"method": "r²SCAN", "program": "our DFT code", "energy_above_hull_meV_per_atom": 79, "magnetic_order": "none"}, "run_times": {"this_property": ["Our DFT code, r²SCAN single point with Bader charges (8 atoms, 540 k-points): 27 s on 4 vCPUs (AMD EPYC)."]}}